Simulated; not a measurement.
{"formula": "Li3AlF6", "space_group": "Pna2_1", "property": "point defect", "of": {"defect": "interstitial H"}, "method": {"name": "DD-RSH-CAM supercell at one k-point, with the atoms held where r²SCAN left them after a search in PBEsol, and corrected for its size", "program": "VASP 6.6.1, with our DFT code for the band gap and the permittivities, and pydefect 0.10.1 for the correction", "known_error": "Hydrogen's levels were 0.13 eV from measured ones on average in eight semiconductors, though in wide gaps it came out deep where a shallow state is also seen."}, "notes": ["Charges from +1 to −1 were calculated, in a supercell of 80 atoms whose images lie 9.5 Å apart. There, at one mean-value k-point, away from Γ, VASP relaxed eleven defect structures with PBEsol, and then, with r²SCAN, the best at each charge that the defect held. A relaxation stops, often at its first step in the second functional, once it is predicted to gain under 4 meV more in the first or 8 meV in the second, and that gain is counted. One that runs out of steps may have up to 50 meV left. The size correction (after Kumagai and Oba) uses a static permittivity of 6.8 to 7.7 by axis.", "Only its likeliest places were calculated, so a lower one may have been missed. Only the nearest neighbours are listed, so longer bonds may be left out.", "In our tests on seven alkali halides, DD-RSH-CAM's gap was within 0.45 eV of the measured one in five, and 0.8 and 1.3 eV too wide in the two fluorides. So this gap may be too wide, and levels may lie nearer one edge or both than is given.", "The remaining notes are on the crystal's structure and ground state.", "The gap of a halide in r²SCAN is typically 25 to 35% too narrow, by our tests."], "caution": "Some of these results are doubtful; see the notes after them.", "values": {"host_band_gap_eV": 15.56, "stable_charges": [1, -1], "transition_levels": [{"charges": "+1/-1", "above_valence_band_eV": 10.06, "below_conduction_band_eV": 5.5}]}, "structure": {"cell": {"a": 9.433, "b": 8.188, "c": 4.853}, "sites": [["Li", "4a", 0.1041, 0.0474, 0], ["Li", "4a", 0.1253, 0.6452, 0.4892], ["Li", "4a", 0.1464, 0.4517, 0.994], ["Al", "4a", 0.1285, 0.2597, 0.496], ["F", "4a", 0.0127, 0.4101, 0.6645], ["F", "4a", 0.0241, 0.257, 0.1847], ["F", "4a", 0.0279, 0.0971, 0.6445], ["F", "4a", 0.2255, 0.4334, 0.356], ["F", "4a", 0.237, 0.2659, 0.8009], ["F", "4a", 0.2458, 0.1173, 0.3221]], "relaxed_in": "r²SCAN", "starting_structure": "a calculated one from the Materials Project"}, "ground_state": {"method": "r²SCAN", "program": "our DFT code", "energy_above_hull_meV_per_atom": 0, "magnetic_order": "none"}, "notes_on_the_results": {"notes": ["VASP then ran DD-RSH-CAM on three of the defect's structures and on the perfect cell, with the atoms held. Those are the states that were stable in r²SCAN or might become so, and the hybrid hasn't tested any other charge. The valence-band top is the perfect cell's highest level, moved by r²SCAN's step from its k-point to the true top, and the gap of 15.6 eV is DD-RSH-CAM's by our DFT code. DD-RSH-CAM's share of exact exchange falls from 100% at short range to 52% at long range, which is the inverse of the crystal's electronic permittivity, and is half way between at 0.3 Å.", "As the Fermi level rises through the gap, the defect's charge goes from +1 to −1. (+1/−1) lies 10.06 eV above the valence-band top and 5.50 eV below the conduction-band bottom. It takes more than one electron at once (negative U), and there the charge 0 lies 0.88 eV higher.", "Counting from the valence-band top, the study from r²SCAN's energies, in HSE06's gap of 10.7 eV, has (+1/−1) at 6.72 eV. That puts (+1/−1) 3.98 eV below HSE06's conduction-band bottom.", "At a charge of +1, it has 2 F at 1.14 to 1.18 Å. At a charge of −1, it has 1 Al at 1.62 Å and 2 Li at 1.87 Å, and one F atom has moved 1.8 Å away from it.", "At a charge of +1, DD-RSH-CAM leaves a force of 1.1 eV/Å, net of any in the perfect cell, on an atom, so that state might gain up to some tenths of an eV by relaxing.", "Another form of this crystal is 2 meV per atom lower, so this one may be unstable to a distortion that this supercell can't hold."]}, "run_times": {"this_property": ["Our DFT code, r²SCAN DFPT permittivity and Born charges with their ground state (40 atoms, 45 k-points, further k-points of its own for the field's response): 13 s on 16 vCPUs (AMD EPYC).", "Our DFT code, RPA@r²SCAN dielectric matrix at one q-point with its ground state (40 atoms, 2 k-points, 1,564 empty bands, 150 eV screening cutoff): 82 s on 16 vCPUs (Intel Xeon).", "Our DFT code, DD-RSH-CAM single point (40 atoms, 16 k-points): 1.8 min on 16 vCPUs (AMD EPYC).", "Our DFT code, r²SCAN single point (40 atoms, 45 k-points): 24 s on 4 vCPUs (Intel Xeon).", "Our DFT code, HSE06 single point (40 atoms, 16 k-points): 1.8 min on 16 vCPUs (AMD EPYC).", "Our DFT code, r²SCAN single point with band energies (40 atoms, 54 k-points, bands at 4 k-points): 10 s on 16 vCPUs (AMD EPYC).", "Our DFT code, r²SCAN DFPT Γ-point phonons, permittivity and Born charges with their ground state (40 atoms, 45 k-points, further k-points of its own for the field's response): 2.6 min on 16 vCPUs (AMD EPYC).", "pydefect, finite-size charge corrections, 13 runs: 2 to 4 s each on 4 vCPUs, summing to 31 s.", "Its runs, timed or not, include those on the perfect crystal, and the semilocal search for the defect's structures."]}}